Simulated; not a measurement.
{"formula": "Na3Si17", "space_group": "Fd-3m", "property": "sound speeds, the Debye temperature, and rough estimates of the thermal conductivity", "method": {"name": "Christoffel's equation for sound, starting from the crystal as relaxed in revTPSS", "program": "VASP 6.6.1", "run_in": "revTPSS", "by_quantity": ["Debye temperature, longitudinal speed of sound, transverse speed of sound: revTPSS, from the elastic constants"], "in_general": "The elastic constants, from strained cells in the ground state's own method, give the speeds and the Debye temperature. Cahill's model gives the conductivity of a glass, and Slack's formula a rough one for the crystal, with no scattering calculated and the anharmonicity guessed from Poisson's ratio. In our test on 51 measured crystals, with r²SCAN's elastic constants, Slack's was typically off by a factor of 2.6, either way. The ground state's own program gives the stresses. Our own scripts fit the elastic constants to them, and apply the published formulas."}, "caution": "Some of these results are doubtful; see the notes after them.", "values": {"longitudinal_sound_speed_of_a_polycrystal_in_km/s": 7.87, "shear_sound_speed_of_a_polycrystal_in_km/s": 4.5, "Debye_mean_of_the_sound_speeds_in_km/s": 5.0, "highest_sound_speed_in_any_direction_in_km/s": 7.87, "lowest_sound_speed_in_any_direction_in_km/s": 4.5, "acoustic_impedance_of_a_polycrystal_in_MRayl": 18.0, "Debye_temperature_from_the_elastic_constants_in_K": 550, "least_lattice_thermal_conductivity_at_300_K_by_Cahill's_model_in_W/(m_K)": 1.05, "lattice_thermal_conductivity_at_300_K_by_Slack's_formula_in_W/(m_K)": null}, "structure": {"origin_choice": 2, "cell": {"a": 14.696}, "sites": [["Na", "8a", 0.125, 0.125, 0.125], ["Na", "16d", 0.5, 0.5, 0.5], ["Si", "8b", 0.375, 0.375, 0.375], ["Si", "32e", 0.2821, 0.2821, 0.2821], ["Si", "96g", 0.0675, 0.0675, 0.8711]], "relaxed_in": "revTPSS", "starting_structure": "a measured one from the Crystallography Open Database"}, "notes_on_the_results": {"notes": ["Sound, from the elastic constants by VASP's revTPSS: in a polycrystal 7.87 km/s lengthwise and 4.50 in shear, from a bulk modulus of 79.7 GPa, a shear modulus of 46.3 GPa and a density of 2.29 g/cm³. Its acoustic impedance is 18.0 MRayl.", "The three waves' speeds in km/s are 7.87, 4.50 and 4.50 along a. Over all directions they range from 4.50 to 7.87.", "Debye temperature: 550 K, from a mean speed of 5.00 km/s, which is over the single crystal's directions and weights the slowest waves most.", "Cahill's model gives 1.05 W/(m K) at 300 K for the conductivity that its lattice would have as a glass, which is roughly the least that it could have.", "In revTPSS it is a metal, whose electrons carry and scatter heat, so Slack's estimate is left out.", "A strain moves atoms by up to 0.29 Å, so a constant may depend on the strain's size."]}, "run_times": {"this_calculation": ["The learned potential PET-OMat, finite-difference Hessian to precondition DFT's relaxation, 3 runs (40 atoms): 10 to 16 s each on 4 vCPUs (AMD EPYC), summing to 41 s.", "VASP, revTPSS relaxation in a fixed cell for the elastic constants, 2 runs (40 atoms, 6×6×6 k-mesh): 65 min (7 steps) and 1.7 h (10 steps) on 32 vCPUs (AMD EPYC).", "VASP, revTPSS relaxation in a fixed cell for the elastic constants (40 atoms, 6×6×6 k-mesh, 2 steps): 17 min on 16 vCPUs (AMD EPYC).", "VASP, revTPSS single point for the elastic constants (40 atoms, 6×6×6 k-mesh): 9.5 min on 16 vCPUs (AMD EPYC).", "Together these used 95 vCPU-hours."]}}